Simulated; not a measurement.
{"formula": "CoSeS", "space_group": "Pmn2_1", "property": "relaxed structure and formation energy", "method": {"name": "r²SCAN", "program": "dft", "known_error": "On magnetic metals in our tests, it missed measured formation enthalpies by 0.08 eV per atom and volumes by 2% on average. Its competing phases and elements may have used any of our builds. Put on one zero, their energies agreed within 0.13 meV per atom in nine of ten, but about one magnetic run in fifty ended in another state."}, "notes": ["A learned potential took the relaxation's first steps, and DFT finished it. No distortion of lower symmetry was looked for, except any that an order of spins or orbitals brings, so the crystal may be unstable against one.", "The hull is built from a list of measured and predicted phases of these elements, in the same method. Most of those were relaxed by a learned potential and then loosely by DFT, which in a few left the potential's cell as it was.", "In our tests the cohesive energies of 22 transition metals missed by 0.4 eV per atom on average, and a compound carries its elements' errors in proportion.", "The states at the Fermi level are averaged over about 0.1 eV.", "Without a U, r²SCAN can turn an insulating sulfide or selenide with moments into a metal, as r²SCAN did GaV₄S₈ in our tests, though most such metals had no gap in HSE06 either.", "r²SCAN can give a metal moments that are too large, or that the real one lacks, and can choose the wrong order."], "values": {"formation_energy_eV_per_atom": -0.377, "energy_above_hull_meV_per_atom": 22, "cohesive_energy_eV_per_atom": 3.78, "band_gap_eV": 0.0, "states_at_fermi_level_per_eV_per_atom": 0.29, "unenhanced_sommerfeld_coefficient_mJ_per_K2_per_mol_of_atoms": 0.67, "density_g_per_cm3": 5.92, "volume_Å3_per_atom": 15.88, "magnetic_order": "ferromagnetic", "kind_of_order_is_decided_in_this_method": true, "net_moment_μB_per_formula_unit": 1.0, "dimensions_of_bonding": 3, "is_polar": true, "nearest_neighbours_Å": {"Co–S": 2.3, "Se–S": 2.31}, "neighbours": {"Co": "3 S (1 at 2.30 and 2 at 2.34 Å) and 3 Se (1 at 2.39 and 2 at 2.42 Å) [CoS₃Se₃ octahedron, angles 83 to 99°]", "Se": "1 S at 2.31 Å and 3 Co (1 at 2.39 and 2 at 2.42 Å)", "S": "3 Co (1 at 2.30 and 2 at 2.34 Å) and 1 Se at 2.31 Å"}, "shortest_distances_of_other_pairs_Å": {"Co–Co": 3.57}, "lowest_mixture_of_other_formulas": [{"formula": "Co3S4", "space_group": "Fd-3m", "share_of_atoms": 0.583, "formation_energy_eV_per_atom": -0.541, "structure_is_from": "the Materials Project"}, {"formula": "CoSe2", "space_group": "Pnnm", "share_of_atoms": 0.25, "formation_energy_eV_per_atom": -0.335, "structure_is_from": "the Materials Project"}, {"formula": "Se", "share_of_atoms": 0.167}], "energy_above_that_mixture_meV_per_atom": 22}, "structure": {"cell": {"a": 3.571, "b": 4.697, "c": 5.68}, "sites": [["Co", "2a", 0, 0.2342, 0], ["Se", "2a", 0, 0.4478, 0.3817], ["S", "2a", 0, 0.0521, 0.6234]], "relaxed_in": "r²SCAN", "before_relaxation": {"source": "a calculated one from the Alexandria database", "space_group": "Pmn2_1", "cell": {"a": 3.546, "b": 4.712, "c": 5.658}, "sites": [["Co", "2a", 0, 0.2315, 0], ["Se", "2a", 0, 0.459, 0.3779], ["S", "2a", 0, 0.0383, 0.6304]]}}, "notes_on_the_results": {"notes": ["Through its 3 S, Co shares corners with 6 Co (Co–S–Co 99 to 119°). That count leaves out Se.", "The formation energy is relative to ferromagnetic fcc Co (lower in r²SCAN than its usual form), trigonal Se and orthorhombic S₈.", "Another structure of this formula, one from the Materials Project in space group P2_13, lies 2 meV per atom above the crystal, which counts as a tie, and its volume is about 2% smaller.", "Its electrons could fill whole bands, but these overlap the next by at least 1.50 eV."]}, "run_times": {"relaxation_and_ground_state": ["The learned potential PET-OMat, first guess at the structure, which DFT may not use (6 atoms): 11 s on 4 vCPUs (AMD EPYC).", "r²SCAN single point, 17 runs: from 10 s (6 atoms, 320 k-points, light settings) to 39 s (6 atoms, 924 k-points, spin-polarised) on 4 vCPUs (AMD EPYC), summing to 5.5 min.", "r²SCAN single point, 10 runs (spin-polarised): from 10 s (12 atoms, 160 k-points, light settings) to 30 s (24 atoms, 128 k-points, light settings) on 16 vCPUs (AMD EPYC), summing to 2.6 min.", "r²SCAN relaxation, 4 runs (spin-polarised): from 18 s (6 atoms, 400 k-points, 7 steps) to 31 s (12 atoms, 192 k-points, 7 steps) on 16 vCPUs (AMD EPYC), summing to 1.7 min.", "r²SCAN single point with band energies, 2 runs (6 atoms, 924 k-points, spin-polarised): 12 s (bands at 22 k-points) and 24 s (bands at 370 k-points) on 16 vCPUs (AMD EPYC).", "r²SCAN single point with band energies (6 atoms, 924 k-points, bands at 10 k-points, spin-polarised): 39 s on 4 vCPUs (AMD EPYC).", "Together these used 1.7 vCPU-hours."]}}